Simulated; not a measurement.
{"formula": "BaHoAgSe2S", "space_group": "Cmcm", "property": "refractive index and optical absorption", "method": {"name": "r²SCAN+rVV10 by independent particles, moved to HSE06's gap, without excitons, local fields, phonons or spin–orbit coupling", "program": "our DFT code", "known_error": "We have no test with 4f electrons held in the core, and in our tests on 54 other crystals with direct gaps over 1.2 eV, it missed the refractive index measured below the gap by 3% on average."}, "notes": ["The 4f electrons of Ho are held in the core, so every transition from or to them is missing, and the real crystal can absorb light below these onsets.", "The onsets share the error of HSE06's gap. In our tests on 80 compounds of Cu or Ag, HSE06 missed the measured gap by 0.35 eV on average, and was usually too narrow.", "Coordinates of k are in the reciprocal axes of the conventional cell.", "The remaining notes are on the crystal's structure and ground state.", "Ho is calculated as trivalent, with its 4f electrons held in the core, so their moment and levels are left out. Its PAW file is pslibrary's, regenerated with an added f projector that was set by agreement with VASP.", "r²SCAN+rVV10 puts Cu's and Ag's filled d levels too high, so such a compound's gap is typically 0.6 to 1.1 eV too narrow, and can close."], "structure": {"cell": {"a": 4.199, "b": 13.936, "c": 10.387}, "sites": [["Ag", "4c", 0, 0.4715, 0.25], ["Ba", "4c", 0, 0.7416, 0.25], ["Ho", "4a", 0, 0, 0], ["Se", "8f", 0, 0.3618, 0.0477], ["S", "4c", 0, 0.0731, 0.25]], "relaxed_in": "r²SCAN+rVV10", "starting_structure": "a calculated one from the Open Quantum Materials Database"}, "values": {"refractive_index_at_long_wavelengths": 2.53, "electronic_permittivity": 6.38, "refractive_index_at_589_nm": 2.7, "refractive_index_at_589_nm_by_polarisation": {"along a": 2.74, "along b": 2.66, "along c": 2.69}, "birefringence_at_long_wavelengths": 0.054, "birefringence_at_589_nm": 0.075, "abbe_number": null, "onset_of_direct_absorption_at_1_per_μm_eV": 2.67, "onset_above_band_gap_eV": 0.55, "onset_of_direct_absorption_at_10_per_μm_eV": 3.66, "direct_absorption_at_589_nm_per_μm": 0, "efficiency_of_an_ideal_solar_cell_0.5_μm_thick_by_direct_absorption_percent": 6.9}, "ground_state": {"method": "r²SCAN+rVV10", "program": "our DFT code", "energy_above_hull_meV_per_atom": 0, "magnetic_order_without_4f_moments": "none"}, "notes_on_the_results": {"notes": ["Every transition is moved up by 0.54 eV, which makes the least direct gap 2.57 eV, as in HSE06. The band gap in HSE06 is 2.12 eV, and without phonons nothing is absorbed between the two.", "The transition across r²SCAN+rVV10's least direct gap, at the zone-boundary point k = (0, 1, 0), is weak: its Kane energy 2|p|²/m is 0.05 eV, as a mean over polarisations (0.16 along a, 0.00 along b and 0.00 along c). The first transition at that point whose mean Kane energy is 1 eV or more lies 1.30 eV higher.", "Some polarisation reaches 1 per μm at 2.59 eV, and at 3.19 eV all of them do, a spread of 0.60 eV. By axis, it is first reached at 2.59 eV along a, 2.91 eV along b and 3.19 eV along c.", "Up to 10 eV, the mean ε₂, smoothed by 0.1 eV, has a peak of 11 at 4.5 eV.", "The mean index rises by 0.1749 from 656 to 486 nm, for an Abbe number of 9.7, which doesn't count, since the crystal absorbs at or near those wavelengths.", "Sunlight (AM1.5G) offers 12.2 mA/cm² above the band gap of 2.12 eV, of which a film 500 nm thick on a mirror, with no reflection at its front, absorbs 4.2 by direct transitions. With only the radiative loss of a perfect absorber with that gap, a film's efficiency would be 6.9%. With so indirect a gap a real film also absorbs with a phonon's help, as silicon does, and could be far more efficient."]}, "run_times": {"this_property": ["Our DFT code, HSE06 single point (12 atoms, 48 k-points): 2.1 min on 16 vCPUs (Intel Xeon).", "Our DFT code, r²SCAN+rVV10 single point with independent-particle optics (12 atoms, 81 k-points, 154 bands, k·p interpolation between the k-points): 2.5 min on 4 vCPUs (Intel Xeon).", "Our DFT code, r²SCAN+rVV10 single point with independent-particle optics (12 atoms, 81 k-points, 1 k-point for the optics, 42 empty bands): 55 s on 4 vCPUs (Intel Xeon).", "Together these used 47 vCPU-minutes."]}}